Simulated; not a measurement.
{"formula": "DyNiSb", "space_group": "F-43m", "property": "relaxed structure and ground state", "method": {"name": "LDA", "program": "our DFT code", "in_general": "The crystal is relaxed with density functional theory in our DFT code, a plane-wave PAW code, using LDA, the local density approximation, with spin. DFT starts from a learned potential's guess (PET-MAD or PET-OMat) where that lies near the starting structure, and from the starting structure too where the guess goes far. A few collinear magnetic orders are tried wherever a moment survives, and the relaxation keeps the starting symmetry unless such an order lowers it. All this is at 0 K, for perfectly ordered crystals, without zero-point energy, spin–orbit coupling, a Hubbard U or long-range dispersion forces.", "caveats": ["Holding 4f in the core can leave false steps in formation energy against La and Lu, which keep it in the valence. We haven't measured them in LDA. A frozen 4f shell overstates the lanthanides' contraction. In our r²SCAN tests against measured cells, insulators' volumes were typically 2% too large with Pr or Nd and 1 to 2% too small with Dy to Tm, against 0.5% too large with Y, La or Lu.", "Its PAW files were made for PBE, and in tests two programs' LDA formation energies typically differed by 0.01 eV per atom, and by 0.02 in oxides.", "Our PAW files hold the 4f electrons of Dy in the core, as those of a trivalent ion, so its 4f moments and levels are left out unless a method treats that shell by name."]}, "notes": ["Dy is calculated as trivalent, with its 4f electrons held in the core, so their moment and levels are left out. Its PAW file is pslibrary's, regenerated by Quantum ESPRESSO 7.5's atomic code with an added f projector that was set by agreement with VASP.", "Holding 4f in the core can leave false steps in formation energy against La and Lu, which keep it in the valence. We haven't measured them in LDA. A frozen 4f shell overstates the lanthanides' contraction. In our r²SCAN tests against measured cells, insulators' volumes were typically 2% too large with Pr or Nd and 1 to 2% too small with Dy to Tm, against 0.5% too large with Y, La or Lu."], "structure": {"cell": {"a": 6.191}, "sites": [["Dy", "4a", 0, 0, 0], ["Ni", "4c", 0.25, 0.25, 0.25], ["Sb", "4b", 0.5, 0.5, 0.5]], "relaxed_in": "LDA", "starting_structure": "a measured one from the Crystallography Open Database", "before_relaxation": {"space_group": "F-43m", "cell": {"a": 6.308}, "sites": [["Dy", "4a", 0, 0, 0], ["Ni", "4c", 0.25, 0.25, 0.25], ["Sb", "4b", 0.5, 0.5, 0.5]]}}, "values": {"volume_Å3_per_atom": 19.78, "density_g_per_cm3": 9.6, "formation_energy_eV_per_atom": -0.988, "band_gap_eV": 0.34, "least_direct_gap_eV": 1.32, "magnetic_order_without_4f_moments": "none"}, "measured": ["Measured at an unlisted temperature: a = 6.308 Å (Proc. Rare Earth Res. Conf., 11th 2, 642, 1974; COD 1524279). The relaxed volume is 5.5% smaller."], "notes_on_the_results": {"notes": ["Relaxed DyNiSb: space group F-43m, 3 atoms in the primitive cell, 19.78 Å³ per atom, 9.60 g/cm³", "Neighbours: Dy has 4 Ni at 2.68 Å and 6 Sb at 3.10 Å. Ni has 4 Dy at 2.68 Å and 4 Sb at 2.68 Å. Sb has 4 Ni at 2.68 Å and 6 Dy at 3.10 Å.", "Formation energy: −0.988 eV per atom, from hcp Dy (space group P6_3/mmc), ferromagnetic fcc Ni (space group Fm-3m) and rhombohedral Sb (space group R-3m).", "Magnetism: no moments survive from a start with parallel spins. Dy's 4f moment is left out, since its 4f electrons are held in the core.", "Band gap (LDA): 0.34 eV, indirect, from Γ to X. The least direct gap is 1.32 eV, at a point near k = (0.17, 0.06, 0). Here k is in the reciprocal axes of the conventional cell."]}, "run_times": {"this_calculation": ["Our DFT code, LDA single point, 5 runs (3 atoms): from 1 s (6×6×6 k-mesh, spin-polarised, light settings) to 3 s (6×6×6 k-mesh, spin-polarised) on 4 vCPUs, summing to 10 s.", "Our DFT code, LDA relaxation (3 atoms, 7×7×7 k-mesh, 5 steps): 4 s on 4 vCPUs (AMD EPYC).", "Our DFT code, LDA single point with band energies, 3 runs (3 atoms, 7×7×7 k-mesh): from 1 s (bands at 11 k-points) to 2 s (bands at 73 k-points) on 4 vCPUs (AMD EPYC), summing to 4 s.", "Together these used 72 vCPU-seconds."]}}